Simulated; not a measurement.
{"formula": "Al2SbAs", "space_group": "P-4m2", "property": "point defect", "of": {"defect": "Si on Al's site"}, "method": {"name": "HSE06 supercell at one k-point, with the atoms relaxed from where r²SCAN+rVV10 left them after a search in PBEsol, and corrected for its size, with r²SCAN+rVV10's changes of energy in a larger supercell of 96 atoms", "program": "VASP 6.6.1, with our DFT code for the band gap and the permittivities, and pydefect 0.10.1 for the correction", "known_error": "Twenty donors' levels were 0.13 eV from measured ones on average, but the eight deeper than 0.1 eV were 0.3 off and the worst 1.2; those tests had no larger supercell and no relaxation in the hybrid."}, "notes": ["Charges from +1 to −1 were calculated, in a supercell of 48 atoms whose images lie 11.1 Å apart. There, at one mean-value k-point, away from Γ, VASP relaxed ten defect structures with PBEsol, and then, with r²SCAN+rVV10, the best at each charge that the defect held. A relaxation stops, often at its first step in the second functional, once it is predicted to gain under 4 meV more in the first or 8 meV in the second, and that gain is counted. One that runs out of steps may have up to 50 meV left. The size correction (after Kumagai and Oba) uses a static permittivity of 11.0 to 11.2 by axis.", "A DX centre isn't ruled out, since the search has missed that deep state of charge −1 in other such donors. Only the nearest neighbours are listed, so longer bonds may be left out.", "A shallow level's depth isn't the hybrid's own, since the model takes its mass and permittivity from the study in r²SCAN.", "The remaining notes are on the crystal's structure and ground state.", "Without spin–orbit coupling, a narrow gap in r²SCAN+rVV10 of a compound of Sb, Te, Hg or Tl can be too wide as well as too narrow.", "With spin–orbit coupling a gap in r²SCAN+rVV10 is usually too narrow, so it needn't be nearer the real one than the gap without."], "values": {"host_band_gap_eV": 1.38, "stable_charges": [1, 0], "transition_levels": [{"charges": "+1/0", "above_valence_band_eV": 1.36, "below_conduction_band_eV": 0.02, "kind": "shallow donor"}]}, "structure": {"cell": {"a": 4.177, "c": 5.92}, "sites": [["Al", "2g", 0, 0.5, 0.2692], ["Sb", "1a", 0, 0, 0], ["As", "1c", 0.5, 0.5, 0.5]], "relaxed_in": "r²SCAN+rVV10", "starting_structure": "an ordered model of a disordered alloy, made by putting other elements into a structure from the Materials Project or the Crystallography Open Database and relaxing it with the learned potential PET-OMat"}, "ground_state": {"method": "r²SCAN+rVV10", "program": "our DFT code", "energy_above_hull_meV_per_atom": 37, "magnetic_order": "none"}, "repeats": [{"of": "the study of a defect in HSE06", "report": ["Our DFT code repeated one HSE06 run for each charge that counts, on the structure that was picked from VASP's runs, with its own PAW files. Counting from the valence-band top, it has (+1/0) shallow, about 0.024 eV from the conduction-band bottom by a hydrogen-like model (shallow, about 0.024 eV from the conduction-band bottom by a hydrogen-like model). VASP's values are in brackets. Any hydrogen-like estimate comes from our DFT code's own mass. The relaxations, the gap, the step from the supercell's k-point to the true valence-band top and the permittivity weren't repeated. Our DFT code's orbitals weren't examined, so VASP's runs decide which states count. The larger supercell wasn't repeated, so our DFT code's energies are the first one's, with the changes that VASP found in the larger. A shallow level is a hydrogen-like estimate, and the search for a deeper state wasn't repeated.", "VASP finds no acceptor level, and the states that our DFT code repeated give none."], "run_times": {"this_calculation": ["Our DFT code, HSE06 single point, 4 runs (48 atoms, 1 k-point): from 39 s to 3.4 min (charged cell) on 16 vCPUs, summing to 6.4 min.", "pydefect, finite-size charge corrections, 2 runs: 2 s each on 4 vCPUs (AMD EPYC).", "Our DFT code, r²SCAN+rVV10 single point with band energies (4 atoms, 245 k-points, bands at 26 k-points): 8 s on 4 vCPUs (AMD EPYC).", "Together these used 1.7 vCPU-hours."]}}], "notes_on_the_results": {"notes": ["VASP then relaxed the perfect cell and three of the defect's structures in HSE06, on the same lattice but without dispersion forces. The perfect cell's atoms moved by up to 0.01 Å, which gained 0.01 eV, and the defect's structures were given the same moves beforehand. The valence-band top is the perfect cell's highest level, moved by r²SCAN's step from its k-point to the true top. The gap of 1.38 eV is HSE06's by our DFT code on r²SCAN's structure, plus the 0.05 eV by which relaxing widened it at the cell's k-point. These values leave out spin–orbit coupling, which narrows the ground state's gap by 0.17 eV.", "With r²SCAN+rVV10, VASP also relaxed the states that are stable or nearly so in a larger supercell, of 96 atoms whose images lie 14.5 Å apart, and corrected them likewise. That changed their energies by 0.00 eV at +1 and +0.15 eV at 0. HSE06 wasn't run in that cell, and its energies at those charges are given the same changes.", "As the Fermi level rises through the gap, the defect's charge goes from +1 to 0. (+1/0) is shallow: no deeper state of its electron was found, and a hydrogen-like model with a calculated band mass of 0.22 free-electron masses binds it by roughly 0.024 eV. No negative state was found to be stable in the gap (though the crossing (+1/−1) lies only 0.28 eV inside the conduction band).", "Counting from the valence-band top, the study from r²SCAN+rVV10's energies, in HSE06's gap of 1.33 eV on r²SCAN's structure, has (+1/0) shallow, about 0.024 eV from the conduction-band bottom by a hydrogen-like model.", "At a charge of +1, it has 2 As at 2.43 Å and 2 Sb at 2.57 Å, where Al had 2 As at 2.50 Å and 2 Sb at 2.62 Å.", "The defect's own relaxation in HSE06 gained 0.00 eV at +1, 0.01 eV at 0 and 0.01 eV at −1."]}, "run_times": {"this_property": ["Our DFT code, r²SCAN single point, 2 runs (4 atoms): 5 s (96 k-points) and 9 s (392 k-points) on 4 vCPUs (AMD EPYC).", "Our DFT code, r²SCAN single point with band energies, 3 runs (4 atoms): from 5 s (96 k-points, bands at 78 k-points) to 5 s (245 k-points, bands at 4 k-points) on 4 vCPUs (AMD EPYC), summing to 15 s.", "Our DFT code, HSE06 single point with band energies (4 atoms, 245 k-points, bands at 4 k-points): 29 s on 16 vCPUs (AMD EPYC).", "Our DFT code, r²SCAN DFPT Γ-point phonons, permittivity and Born charges with their ground state (4 atoms, 216 k-points, 1,000-point k-mesh for the density and further k-points of its own for the field's response): 54 s on 4 vCPUs (AMD EPYC).", "pydefect, finite-size charge corrections, 14 runs: 2 to 3 s each on 4 vCPUs, summing to 33 s.", "Its runs, timed or not, include those on the perfect crystal, and the semilocal search for the defect's structures."]}}